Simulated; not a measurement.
{"formula": "Mg2Co3Si", "space_group": "P6_3/mmc", "property": "plasma frequency and Fermi velocity", "method": {"name": "r²SCAN", "program": "The DFT code and BoltzTraP2 26.3.1", "known_error": "In our tests on 28 metals, its plasma frequencies missed the measured ones by 13% in the median and were mostly too high, most of all in the magnets Fe and FeSn, at 1.7 and 2.6 times the measured."}, "notes": ["BoltzTraP2 interpolated the bands from 675 irreducible k-points. The sums over the Fermi surface are at 300 K, without spin–orbit coupling. The plasma frequency is Drude's, unscreened. All electrons are taken to have one mean free path λ, which isn't calculated. Correlations that make electrons heavier are left out.", "These are the figures of the magnetic order that is given, and can change much with that order.", "The remaining notes are on the crystal's structure and ground state.", "r²SCAN can give a metal moments that are too large, or that the real one lacks, and can choose the wrong order."], "values": {"plasma_frequency_eV": 2.33, "rms_fermi_velocity_1e5_m_per_s": 2.01, "resistivity_times_mean_free_path_1e-16_ohm_m2": 21.4, "lowest_plasma_frequency_eV": 2.1, "highest_plasma_frequency_eV": 2.44, "resistivity_times_mean_free_path_along_best_axis_1e-16_ohm_m2": 20.4, "resistivity_times_mean_free_path_along_worst_axis_1e-16_ohm_m2": 23.6}, "structure": {"cell": {"a": 4.872, "c": 7.718}, "sites": [["Mg", "4f", "1/3", "2/3", 0.0643], ["Co", "6h", 0.8291, 0.6582, 0.25], ["Si", "2a", 0, 0, 0]], "relaxed_in": "r²SCAN", "starting_structure": "a calculated one from the Alexandria database"}, "ground_state": {"method": "r²SCAN", "program": "dft", "energy_above_hull_meV_per_atom": 0, "magnetic_order": "antiferromagnetic"}, "notes_on_the_results": {"notes": ["The plasma frequency is 2.44 eV in the ab plane and 2.10 along c, with a root mean square of 2.33. On their own k-mesh, these sums have 0.68 states per eV and atom at the Fermi level.", "The resistivity times λ is 20.4 × 10⁻¹⁶ Ω m² in the ab plane and 23.6 along c, with a harmonic mean of 21.4."]}, "run_times": {"this_property": ["r²SCAN single point with band energies, 8 runs (12 atoms, 700 k-points, spin-polarised): from 22 s (bands at 280 k-points) to 74 s (bands at 320 k-points) on 16 vCPUs, summing to 5.1 min.", "BoltzTraP2, band interpolation and Boltzmann transport, 4 runs (12 atoms, 12 bands): from 4 s (120 irreducible k-points) to 7 s (675 irreducible k-points) on 4 vCPUs (AMD EPYC), summing to 20 s.", "Together these used 83 vCPU-minutes."]}}